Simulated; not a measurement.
{"formula": "NaGd(SO4)2·H2O", "space_group": "P3_221", "property": "magnetic ordering temperature, exchange couplings and magnons", "method": {"name": "r²SCAN fit to collinear orders' energies, with a classical Monte Carlo", "program": "The DFT code and UppASD 6.0.2", "known_error": "Our tests had too few crystals with such spins to give its error."}, "notes": ["These values belong to the calculated collinear order, which may well not be the real one, and another order would have others.", "The couplings are from the energies of collinear orders, with the relaxed crystal held. 13 runs were made, in cells of up to 90 atoms. The k-meshes have 8 to 36 points.", "The remaining notes are on the crystal's structure and ground state.", "The gap in r²SCAN is typically 20 to 30% too narrow, by our tests.", "r²SCAN can choose the wrong magnetic order, or give one to a crystal that really has none."], "caution": "The crystal's structure or ground state is in some doubt; see the notes after the results.", "values": {"curie_temperature_K": null}, "structure": {"cell": {"a": 6.894, "c": 12.746}, "sites": [["Na", "3a", 0.4731, 0, "2/3"], ["Gd", "3b", 0.4364, 0, "1/6"], ["H", "6c", 0.0464, 0.9511, 0.459], ["S", "6c", 0.0135, 0.4563, 0.5915], ["O", "3b", 0.0852, 0, "1/6"], ["O", "6c", 0.1253, 0.6203, 0.1506], ["O", "6c", 0.1274, 0.3865, 0.0073], ["O", "6c", 0.1332, 0.6467, 0.6646], ["O", "6c", 0.1703, 0.4125, 0.5309]], "relaxed_in": "r²SCAN", "starting_structure": "a measured one from the Crystallography Open Database"}, "ground_state": {"method": "r²SCAN", "program": "dft", "energy_above_hull_meV_per_atom": 0, "magnetic_order": "ferromagnetic", "kind_of_order_is_decided_in_this_method": false}, "notes_on_the_results": {"notes": ["They are fitted to E = −Σ J e·e over pairs of unit vectors, so a positive J favours parallel spins. There are 6 couplings, out to 9.2 Å, which take in those of longer bonds. The fit misses the energies by 0.00 meV per spin, where those energies span 0.02 meV per spin. The spins are Gd 7.0 μB, by the orders' net moments.", "No coupling reaches 0.01 meV, so its spins are as good as free, and there are no values.", "The remaining notes are on the crystal's structure and ground state.", "The magnetic order is undecided, since the lowest states are too close to rank with confidence."]}, "run_times": {"this_property": ["r²SCAN single point, 13 runs (spin-polarised): from 19 s (45 atoms, 36 k-points) to 52 s (90 atoms, 10 k-points) on 16 vCPUs (AMD EPYC), summing to 7.4 min."]}}